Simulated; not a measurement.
{"formula": "Sr2AlTaO6", "space_group": "Fm-3m", "property": "Seebeck coefficient against doping and temperature", "of": {"carriers": "holes"}, "method": {"name": "Boltzmann equation at a constant relaxation time, on r²SCAN's bands with spin–orbit coupling", "program": "The DFT code and BoltzTraP2 26.3.1"}, "notes": ["BoltzTraP2 interpolated the bands from 66 k-points that symmetry leaves distinct, and misses further points near the edges by about 1 meV.", "Each mass is that of one parabolic band with as many holes and the same conductivity or Seebeck coefficient.", "While one sign of carrier conducts, the coefficient depends on how the relaxation time changes with energy, and not on its length. The second set of values has scattering in proportion to the density of states, which in doped crystals missed measurements by more, nearly always falling short, and sometimes had the wrong sign.", "Doping only moves the Fermi level in the static crystal's bands, which is crude at 10²¹ per cm³. Phonon drag and polarons are left out, and whether the crystal can be so doped or so heated isn't calculated.", "The remaining notes are on the crystal's structure and ground state.", "In a wide-gap oxide of Ti, V, Nb, Ta, Mo or W, the gap in r²SCAN is typically 0 to 15% below the measured edge of absorption, by our tests.", "With spin–orbit coupling a gap in r²SCAN is usually too narrow, so it needn't be nearer the real one than the gap without."], "caution": "Some of these results are doubtful; see the notes after them.", "values": {"net_doping_per_cm3": [1e+18, 1e+19, 1e+20, 1e+21], "seebeck_coefficient_microvolt_per_K": {"300 K": [712, 514, 319, 145], "600 K": [801, 603, 405, 212], "900 K": [840, 642, 444, 247]}, "seebeck_coefficient_with_scattering_by_density_of_states_microvolt_per_K": {"300 K": [637, 440, 250, 106], "600 K": [758, 560, 364, 186], "900 K": [815, 616, 419, 228]}, "conductivity_over_relaxation_time_1e18_per_ohm_m_s": {"300 K": [0.015, 0.15, 1.5, 15], "600 K": [0.015, 0.15, 1.5, 15], "900 K": [0.015, 0.15, 1.5, 15]}, "fermi_level_below_the_valence_band_top_eV": {"300 K": [-0.14, -0.08, -0.02, 0.06], "600 K": [-0.35, -0.23, -0.11, 0.03], "900 K": [-0.57, -0.39, -0.21, -0.02]}, "conductivity_mass_in_electron_masses": {"300 K": [1.8, 1.8, 1.8, 1.8], "600 K": [1.9, 1.9, 1.9, 1.9], "900 K": [1.9, 1.9, 1.9, 1.9]}, "seebeck_mass_in_electron_masses": {"300 K": [5.4, 5.4, 5.5, 5.8], "600 K": [5.4, 5.4, 5.4, 5.3], "900 K": [4.9, 4.9, 4.9, 4.8]}, "highest_power_factor_over_relaxation_time_1e10_W_per_m_K2_s": {"300 K": 32, "600 K": 67, "900 K": 89}, "doping_at_that_power_factor_per_cm3": {"300 K": 1e+21, "600 K": 1e+21, "900 K": 1e+21}, "seebeck_coefficient_at_that_power_factor_microvolt_per_K": {"300 K": 145, "600 K": 212, "900 K": 247}, "gap_of_these_bands_eV": 4.07}, "structure": {"cell": {"a": 7.787}, "sites": [["Sr", "8c", 0.25, 0.25, 0.25], ["Al", "4a", 0, 0, 0], ["Ta", "4b", 0.5, 0.5, 0.5], ["O", "24e", 0.2457, 0, 0]], "relaxed_in": "r²SCAN", "starting_structure": "a calculated one from the Materials Cloud three-dimensional crystals database, as copied in the data set Massive Atomic Diversity"}, "ground_state": {"method": "r²SCAN", "program": "dft", "energy_above_hull_meV_per_atom": 0, "magnetic_order": "none"}, "notes_on_the_results": {"notes": ["The bands have a gap of 4.07 eV, against a gap of 4.18 eV without spin–orbit coupling.", "Within 0.3 eV of their top, the valence bands have maxima at Γ (one valley, shared by 2 bands) and at Γ (one valley, 0.02 eV lower).", "The highest power factor is sought among the dopings of 10¹⁷ to 10²¹ per cm³ that give the coefficient the carriers' own sign, and leave the Fermi level within 0.5 eV of the gap. At 300, 600 and 900 K it is still rising at one of those limits."], "on_the_method": {"known_error": "In our only tests with gaps over 1 eV in r²SCAN, on three oxides and TiCoSb, whose gaps reach 2.2 eV, it fell short of all 14 measured coefficients, typically by a third."}}, "run_times": {"this_property": ["r²SCAN+SOC single point with band energies, 2 runs (10 atoms, 4×4×4 k-mesh): 9 s (bands at 7 k-points) and 14 s (bands at 20 k-points) on 4 vCPUs (AMD EPYC).", "r²SCAN+SOC single point with band energies (10 atoms, 4×4×4 k-mesh, bands at 63 k-points): 9 s on 16 vCPUs (AMD EPYC).", "BoltzTraP2, band interpolation and Boltzmann transport (10 atoms, 10 bands, 66 irreducible k-points): 9 s on 4 vCPUs (Intel Xeon).", "BoltzTraP2, band interpolation and search for valleys (10 atoms, 10 bands, 66 irreducible k-points): 3 s on 4 vCPUs (Intel Xeon).", "Together these used 4.7 vCPU-minutes."]}}